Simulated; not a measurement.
{"formula": "BiVO4", "space_group": "I4_1/a", "property": "relaxed structure and ground state", "method": {"name": "PBEsol", "program": "VASP 6.6.1", "in_general": "The crystal is relaxed with density functional theory in VASP, a plane-wave PAW code, using PBEsol, a GGA functional, with spin. DFT starts from a learned potential's guess (PET-MAD or PET-OMat) where that lies near the starting structure, and from the starting structure too where the guess goes far. A few collinear magnetic orders are tried wherever a moment survives, and the relaxation keeps the starting symmetry unless such an order lowers it. All this is at 0 K, for perfectly ordered crystals, without zero-point energy, spin–orbit coupling, a Hubbard U or long-range dispersion forces. VASP gives the energies, forces and stresses, and our own optimiser moves the atoms and the cell, with the stress corrected for the finite cutoff.", "caveats": ["Spin–orbit coupling, which is left out, may narrow this gap. In our tests on 266 insulators with bismuth, pooled over methods from PBE and r²SCAN to hybrids and G₀W₀, it took 0.45 eV off the gap in the median, and up to 1.7."]}, "structure": {"origin_choice": 2, "cell": {"a": 5.108, "c": 11.578}, "sites": [["Bi", "4a", 0, 0.25, 0.125], ["V", "4b", 0, 0.25, 0.625], ["O", "16f", 0.1397, -0.0005, 0.2958]], "relaxed_in": "PBEsol", "starting_structure": "a calculated one from the Materials Project", "before_relaxation": {"space_group": "I4_1/a", "origin_choice": 2, "cell": {"a": 5.122, "c": 11.592}, "sites": [["Bi", "4a", 0, 0.25, 0.125], ["V", "4b", 0, 0.25, 0.625], ["O", "16f", 0.141, 0, 0.2959]]}}, "values": {"volume_Å3_per_atom": 12.59, "density_g_per_cm3": 7.12, "formation_energy_eV_per_atom": -2.019, "band_gap_eV": 2.09, "least_direct_gap_eV": 2.16, "magnetic_order": "none"}, "measured": ["Measured at 295 K, in space group C2/c: a = 7.247 Å, b = 11.697 Å, c = 5.090 Å and β = 134.22° (Sleight et al., Materials Research Bulletin, 1979; COD 9013437). The relaxed volume is 2.3% smaller. The relaxed crystal is more symmetric than the measured one: its cell's shape differs by strains of up to 1.2%, and its atoms are displaced by up to 0.10 Å."], "notes_on_the_results": {"notes": ["Relaxed BiVO₄: space group I4_1/a, 12 atoms in the primitive cell, 12.59 Å³ per atom, 7.12 g/cm³", "Neighbours: Bi has 8 O (4 at 2.42 and 4 at 2.46 Å) [BiO₈ triangular dodecahedron]. V has 4 O at 1.72 Å [VO₄ tetrahedron, angles 106 to 116°]. O has 1 V at 1.72 Å and 2 Bi at 2.42 and 2.46 Å. The shortest Bi–V distance is 3.61 Å, Bi–Bi 3.86 Å and V–V 3.86 Å.", "Formation energy: −2.019 eV per atom, from rhombohedral Bi (space group R-3m), bcc V (space group Im-3m) and O₂ molecules.", "Magnetism: no moments survive from a start with parallel spins.", "Band gap (PBEsol): 2.09 eV, indirect, from a point near k = (0.32, 0.36, 0) to a point near k = (0.09, 0.5, 0). The least direct gap is 2.16 eV, at a point near k = (0.11, 0.46, 0). Spin–orbit coupling, which is left out, may narrow this gap. In our tests on 266 insulators with bismuth, pooled over methods from PBE and r²SCAN to hybrids and G₀W₀, it took 0.45 eV off the gap in the median, and up to 1.7. Here k is in the reciprocal axes of the conventional cell."]}, "run_times": {"this_calculation": ["The learned potential PET-OMat, first guess at the structure, which DFT may not use (12 atoms): 10 s on 4 vCPUs (AMD EPYC).", "VASP, PBEsol single point, 2 runs (12 atoms): 34 s (32 k-points, spin-polarised, light settings) and 41 s (128 k-points) on 16 vCPUs.", "The learned potential PET-OMat, finite-difference Hessian to precondition DFT's relaxation (12 atoms): 12 s on 4 vCPUs (AMD EPYC).", "VASP, PBEsol relaxation (12 atoms, 32 k-points, 4 steps): 61 s on 16 vCPUs (Intel Xeon).", "VASP, PBEsol single point with band energies (12 atoms, 75 k-points, bands at 132 k-points): 2.4 min on 16 vCPUs (Intel Xeon).", "Together these used 76 vCPU-minutes."]}}